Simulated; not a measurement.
{"formula": "CdGeN2", "space_group": "I-42d", "property": "doping limits", "method": {"name": "r²SCAN supercells of the charged native defects, at one k-point, corrected for their size, and set against HSE06's band edges", "program": "VASP 6.6.1, with our DFT code for the band edges and the permittivity, and pydefect 0.10.1 for the correction", "known_error": "Where two crystals' limits differed by 0.75 eV or more, the one with the lower value had reached the higher measured carrier density in 26 of 26 p-type pairs, mostly against three oxides, and 36 of 47 n-type ones, and in wide gaps the limits can be too hopeful by 0.7 eV or more."}, "notes": ["The limits are from vacancies of Cd, Ge and N; interstitial Cd, Ge and N; the antisites N on Cd, N on Ge, Cd on N, Ge on N, Ge on Cd and Cd on Ge. Net charges are in brackets, with any spin. With its electrons paired, each is taken at its usual charges, or, if it has none, at growing charges of both signs, up to one that is too great for it, and beyond 4 only as far as its ions' full charges lead. Unpaired electrons are tried where one of those states has a level for them. A listed state needn't be the defect's stable one anywhere in the gap, and at a high charge may include carriers that the host traps beside it. The supercell has 64 atoms, and its images lie 9.8 Å apart. There, at one mean-value k-point, away from Γ, VASP relaxed 103 defect structures with PBEsol, and then, with r²SCAN, each defect's best at each charge that it held. A relaxation stops, often at its first step in the second functional, once it is predicted to gain under 4 meV more in the first or 8 meV in the second, and that gain is counted. One that runs out of steps may have up to 50 meV left. The size correction (after Kumagai and Oba) uses a static permittivity of 11.3 to 12.5 by axis.", "A limit is the Fermi level at which the first of these native defects costs nothing, and says nothing of whether a dopant dissolves or is shallow.", "The remaining notes are on the crystal's structure and ground state.", "The gap in r²SCAN is typically 20 to 30% too narrow, by our tests."], "values": {"host_band_gap_eV": 2.02, "p_type_limit_above_valence_band_eV": 1.17, "n_type_limit_below_conduction_band_eV": -1.24, "growth_for_these_limits": "the one that needs the least gas"}, "structure": {"cell": {"a": 4.92, "c": 8.624}, "sites": [["Cd", "4a", 0, 0, 0], ["Ge", "4b", 0, 0, 0.5], ["N", "8d", 0.3186, 0.25, 0.125]], "relaxed_in": "r²SCAN", "starting_structure": "a calculated one from the Materials Project"}, "ground_state": {"method": "r²SCAN", "program": "our DFT code", "energy_above_hull_meV_per_atom": 10, "magnetic_order": "none"}, "notes_on_the_results": {"notes": ["Aligned by the mean electrostatic potential, HSE06's valence-band top lies 0.55 eV below r²SCAN's, and its conduction-band bottom 0.21 eV above r²SCAN's, whose gap is 1.27 eV with the supercell's settings. The chemical potentials are bounded by the crystal's competing phases, calculated in our DFT code with r²SCAN at 0 K, and by N₂ at 1000 K and 1 bar, with free energies from CODATA and the NIST-JANAF tables. Any lower form of its own formula is ignored.", "p-type limit: 1.17 eV, counted from the valence-band top into the gap. With the Fermi level there, Ge on Cd (2+) costs nothing. This is with chemical potentials, counted from the elements at 0 K, of 0.00 eV for Cd, −0.38 eV for Ge and 0.00 eV for N, in equilibrium with elemental Cd and solid Ge₃N₄ from the Materials Project. By these energies the crystal can't form from N₂ at 1000 K and 1 bar (−1.03 eV for N), so the growth that needs the least of that gas is taken, whether or not it is the best. For p-type doping it is usually the worst.", "In that growth, with the Fermi level at the valence-band top, the formation energies, in the order in which the donors would pin it, are −2.33 eV for Ge on Cd (2+), −0.66 eV for the N vacancy (3+), −0.16 eV for the N vacancy (2+, spin 1/2), 0.26 eV for interstitial Ge (4+), 1.49 eV for Ge on N (5+), 0.94 eV for Cd on N (3+), 0.35 eV for the N vacancy (+), 1.14 eV for interstitial Ge (3+, spin 1/2), 1.18 eV for interstitial N (3+), 1.82 eV for Cd on N (4+, spin 1/2), 1.95 eV for Ge on N (4+, spin 1/2), 2.87 eV for Cd on N (5+), 1.26 eV for interstitial Cd (2+), 1.32 eV for interstitial N (2+, spin 1/2), 2.80 eV for N on Cd (4+, spin 1/2), 2.39 eV for Ge on N (3+), 2.75 eV for N on Cd (3+), 2.14 eV for interstitial Ge (2+), 2.28 eV for Cd on N (2+, spin 1/2), 2.64 eV for Ge on N (2+, spin 1/2), 3.16 eV for N on Cd (2+, spin 1/2), 3.81 eV for N on Ge (2+, spin 1/2), 2.35 eV for interstitial N (+, spin 1), 3.29 eV for Ge on N (+, spin 1), 3.54 eV for N on Cd (+), 3.95 eV for Cd on N (+) and 5.18 eV for N on Ge (+). Where a defect costs more at a greater charge, by these energies it never takes that charge with the Fermi level in the gap. Ge on Cd (2+) has 4 N at 1.96 Å, where Cd had 4 N at 2.27 Å.", "n-type limit: −1.24 eV, counted from the conduction-band bottom into the gap, and so inside the band. Only with the Fermi level there would the Cd vacancy (2−) cost nothing. This is in the same growth.", "In that growth, with the Fermi level at the conduction-band bottom, the formation energies, in the order in which the acceptors would pin it, are 2.47 eV for the Cd vacancy (2−), 3.83 eV for Cd on Ge (2−), 9.27 eV for the Ge vacancy (4−), 8.20 eV for interstitial N (3−), 8.30 eV for the Ge vacancy (3−, spin 1/2), 2.83 eV for the N vacancy (−), 6.40 eV for N on Cd (2−, spin 1/2), 9.95 eV for N on Ge (3−), 6.87 eV for interstitial N (2−, spin 1/2), 3.84 eV for the Cd vacancy (−, spin 1/2), 4.22 eV for Cd on Ge (−, spin 1/2), 8.80 eV for N on Ge (2−, spin 1/2), 4.61 eV for Ge on N (−), 4.90 eV for interstitial N (−), 5.21 eV for N on Cd (−, spin 1) and 7.60 eV for N on Ge (−). Where a defect costs more at a greater charge, by these energies it never takes that charge with the Fermi level in the gap. Around the Cd vacancy (2−), its 4 nearest N (at first 2.27 Å away) move about 0.05 Å outwards.", "N on Ge (3+), Ge on N (7+) and Ge on N (6+) are left out, since each doesn't hold that charge here, and takes electrons from the valence band or from distant atoms. The N vacancy (3−), the N vacancy (2−), N on Cd (3−), N on Ge (5−), N on Ge (4−), Cd on N (−), Ge on N (3−) and Ge on N (2−) are left out, since each doesn't hold that charge here, and gives electrons to the conduction band or to distant atoms. Whether a defect holds a charge was tested only in PBEsol or r²SCAN, so a state that is left out might be held with the Fermi level between r²SCAN's band edge and HSE06's. The n-type limit lies beyond r²SCAN's own band edge, so such a state could pin the Fermi level sooner. A hole or an electron in a wide orbital that is made of a band's own states is taken to move with that band's edge from r²SCAN to HSE06. The formation energies above include that change, which is 1.10 eV for Cd on N (5+), 0.55 eV for Cd on N (4+, spin 1/2) and 0.55 eV for the Cd vacancy (−, spin 1/2). Far inside a band, a charge state that wasn't calculated can form first. So may one that the defect doesn't hold at the band's edge. Such a limit can therefore be too hopeful, by up to about 1 eV.", "The remaining notes are on the crystal's structure and ground state.", "The crystal lies 10 meV per atom above another structure of this formula, one from the Materials Project in space group Pna2_1."]}, "run_times": {"this_property": ["Our DFT code, r²SCAN single point (8 atoms, 5×5×5 k-mesh): 8 s on 4 vCPUs (AMD EPYC).", "Our DFT code, HSE06 single point with band energies (8 atoms, 128 k-points, bands at 1 k-point): 18 s on 16 vCPUs (AMD EPYC).", "Our DFT code, r²SCAN single point with band energies (8 atoms, 6×6×6 k-mesh, bands at 4 k-points): 10 s on 4 vCPUs (AMD EPYC).", "Our DFT code, r²SCAN DFPT Γ-point phonons, permittivity and Born charges with their ground state (8 atoms, 200 k-points, 600-point k-mesh for the density and further k-points of its own for the field's response): 42 s on 16 vCPUs (AMD EPYC).", "pydefect, finite-size charge corrections, 151 runs: 1 to 4 s each on 4 vCPUs, summing to 5.9 min.", "Its runs, timed or not, include those on the perfect crystal, and any on an element, but not those behind its hull of competing phases."]}}